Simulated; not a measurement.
{"material": "amorphous Sc₀.₈Hf₀.₂O₁.₃₇N₀.₁₅ on GaN", "family": "amorphous insulators on GaN and silicon carbide", "design": {"channel": "GaN", "host": "Sc", "guest": "Hf", "share": 0.2, "nitrogen": 0.1}, "what": "one cell of amorphous Sc₀.₈Hf₀.₂O₁.₃₇N₀.₁₅", "formula": "Hf8Sc32N6O55", "method": "Quenched from the melt with the learned potential PET-MAD, which also gave the vibrations, and relaxed with its cell in r²SCAN (our DFT code). The gap with vibrations is from one snapshot, so its difference from the gap at rest is noisy. A gap is at Γ. It passes over one filled level for every 20 anions, and up to as many empty ones that are spread over fewer than ten atoms. The optical permittivity is from r²SCAN in VASP.", "check_against_measurements": {"summary": "Barriers for holes were compared with 18 photoemission values from three groups, mostly of simple oxides on GaN. A change of insulator within one group's values was 0.63 eV off, against 1.03 eV for predicting no change, but among the metal oxides alone it was hardly better than predicting no change. Barriers for electrons failed the same check (1.6 eV off, no better than no change), and oxynitrides, the interface's own dipole and the other properties are unchecked.", "properties": {"barrier for holes": {"bar": "missed, with an error in a change of 0.63 eV, where 0.5 was allowed and predicting no change gives 1.03", "least_change_taken_as_resolved": "0.65 eV"}}, "failed": {"barrier for electrons": "an error in a change of 1.63 eV, against a bar of 0.50 and 1.60 for predicting no change"}}, "known_limit": "Against 12 measured cases on GaN and SiC, ten of this method's conduction edges were within about 0.8 eV, as often high as low. MgO's was about 3 eV too low, and that of an oxide of Al and Ti 1.5 eV too high. So a change in the barrier for electrons between insulators was no better than predicting none.", "caveats": ["By our own rule, a cell is partly crystallised if its cations' strongest Bragg peak is over half a perfect crystal's. Glassy ones have 0.15 to 0.4 of it, and some lie between.", "The hybrid's gaps of these glasses can miss those of real films by about 2 eV either way. Silica's is 9.9 eV against a measured 8.9 (Afanas'ev and Stesmans, 2000), and MgO's barriers on GaN are 2.3 eV for holes and 0.1 for electrons, against a measured 1.2 and 2.8 (Supardan and colleagues, 2019)."], "quench_ps": 14.4, "partly_crystallised": true, "gap_ev": {"r2scan": 3.463, "hse06": 4.42, "dielectric_dependent_pbe0": 4.93, "dielectric_dependent_pbe0_with_vibrations": 4.843}, "cations": {"Hf": {"anions_around": 6.5, "median_bond_angstrom": 2.125}, "Sc": {"anions_around": 5.875, "median_bond_angstrom": 2.115}}, "largest_force_left_ev_angstrom": 0.019, "structure_from_learned_potential": {"lattice_angstrom": [[10.859, 0.0, 0.0], [0.0, 10.859, 0.0], [0.0, 0.0, 10.859]], "sites_fractional": [["Hf", 0.4117, 0.3852, 0.9153], ["Sc", 0.6815, 0.4569, 0.9049], ["Sc", 0.7208, 0.7093, 0.2222], ["O", 0.8919, 0.8886, 0.0499], ["Sc", 0.2772, 0.365, 0.403], ["O", 0.3882, 0.2361, 0.4938], ["O", 0.9257, 0.1201, 0.482], ["Sc", 0.5228, 0.4387, 0.1929], ["O", 0.405, 0.4801, 0.332], ["Sc", 0.0559, 0.1598, 0.6189], ["O", 0.8749, 0.5495, 0.329], ["Sc", 0.8913, 0.2566, 0.8644], ["O", 0.8558, 0.3756, 0.5214], ["O", 0.6359, 0.7934, 0.0889], ["N", 0.2634, 0.9452, 0.8318], ["Sc", 0.5233, 0.1621, 0.3805], ["O", 0.3515, 0.9458, 0.1178], ["Sc", 0.6068, 0.6336, 0.6945], ["Hf", 0.8814, 0.4963, 0.6922], ["Hf", 0.4901, 0.6563, 0.4012], ["Sc", 0.4788, 0.3791, 0.6098], ["Sc", 0.7139, 0.4708, 0.4378], ["O", 0.7757, 0.8979, 0.5658], ["O", 0.626, 0.5644, 0.2937], ["O", 0.9936, 0.3195, 0.7212], ["O", 0.7106, 0.3629, 0.2193], ["O", 0.0015, 0.0578, 0.7702], ["Sc", 0.8904, 0.7248, 0.8931], ["Hf", 0.403, 0.8423, 0.7358], ["O", 0.5505, 0.5332, 0.5348], ["Sc", 0.1791, 0.3272, 0.0987], ["Sc", 0.1301, 0.8911, 0.7055], ["Hf", 0.8405, 0.9585, 0.7277], ["O", 0.8536, 0.6382, 0.0967], ["Sc", 0.419, 0.1059, 0.0778], ["N", 0.0864, 0.4982, 0.1055], ["Hf", 0.9501, 0.0629, 0.0805], ["Sc", 0.9928, 0.7652, 0.157], ["O", 0.3453, 0.4257, 0.0936], ["Sc", 0.4813, 0.7008, 0.0307], ["O", 0.6175, 0.3069, 0.4916], ["N", 0.4292, 0.7059, 0.22], ["Sc", 0.0653, 0.1854, 0.3436], ["O", 0.961, 0.8138, 0.7309], ["O", 0.2071, 0.2122, 0.7256], ["O", 0.4476, 0.2499, 0.7489], ["O", 0.8065, 0.1205, 0.9565], ["Sc", 0.7672, 0.2114, 0.5475], ["Sc", 0.3386, 0.1151, 0.6311], ["O", 0.2227, 0.2463, 0.2606], ["O", 0.6785, 0.079, 0.4389], ["N", 0.4905, 0.0036, 0.6752], ["O", 0.3161, 0.7273, 0.427], ["O", 0.7439, 0.1239, 0.7103], ["Sc", 0.0027, 0.4487, 0.4253], ["O", 0.1673, 0.5233, 0.3682], ["O", 0.053, 0.5329, 0.5925], ["Sc", 0.1715, 0.1123, 0.8887], ["Sc", 0.7083, 0.9439, 0.0225], ["O", 0.8195, 0.365, 0.0113], ["O", 0.5753, 0.2919, 0.9611], ["O", 0.3064, 0.2174, 0.9792], ["O", 0.2954, 0.6746, 0.0026], ["N", 0.7724, 0.6025, 0.578], ["O", 0.7511, 0.8714, 0.8523], ["O", 0.45, 0.9874, 0.3886], ["O", 0.9863, 0.5627, 0.8343], ["Sc", 0.5748, 0.1261, 0.8009], ["O", 0.8704, 0.8143, 0.3045], ["Sc", 0.1388, 0.58, 0.9432], ["Hf", 0.6941, 0.2236, 0.1015], ["O", 0.5217, 0.4775, 0.7804], ["Sc", 0.163, 0.3944, 0.6958], ["N", 0.7654, 0.0695, 0.1815], ["Sc", 0.2164, 0.6213, 0.5354], ["O", 0.5061, 0.7628, 0.5889], ["O", 0.7669, 0.3657, 0.7677], ["O", 0.0627, 0.7486, 0.9761], ["Sc", 0.2219, 0.8537, 0.0088], ["O", 0.0026, 0.039, 0.2567], ["O", 0.1157, 0.0023, 0.0293], ["Sc", 0.2642, 0.5989, 0.2084], ["O", 0.3032, 0.4605, 0.5824], ["O", 0.7517, 0.6066, 0.8233], ["O", 0.559, 0.051, 0.9742], ["O", 0.244, 0.4456, 0.8526], ["Sc", 0.833, 0.0056, 0.3433], ["O", 0.505, 0.7418, 0.8419], ["O", 0.1182, 0.2948, 0.4921], ["Hf", 0.9042, 0.4615, 0.1559], ["O", 0.0391, 0.2236, 0.9935], ["O", 0.517, 0.2156, 0.1992], ["Sc", 0.8177, 0.7447, 0.4779], ["O", 0.6456, 0.7781, 0.3917], ["O", 0.9777, 0.3244, 0.2683], ["O", 0.172, 0.7753, 0.2071], ["Sc", 0.5803, 0.9246, 0.5141], ["O", 0.1768, 0.0207, 0.5755], ["O", 0.5472, 0.5252, 0.0243], ["Sc", 0.3351, 0.8583, 0.2826], ["O", 0.2448, 0.7502, 0.6699]]}, "structure_after_r2scan": {"lattice_angstrom": [[10.945, -0.163, 0.192], [-0.163, 10.712, -0.531], [0.192, -0.531, 10.658]], "sites_fractional": [["Hf", 0.4084, 0.3892, 0.9049], ["Sc", 0.6765, 0.4554, 0.8934], ["Sc", 0.6905, 0.738, 0.2292], ["O", 0.8879, 0.9114, 0.0654], ["Sc", 0.2943, 0.3475, 0.3925], ["O", 0.3971, 0.2376, 0.4882], ["O", 0.892, 0.0779, 0.5388], ["Sc", 0.4919, 0.4917, 0.1761], ["O", 0.4194, 0.4695, 0.3468], ["Sc", 0.0588, 0.1407, 0.6009], ["O", 0.911, 0.5454, 0.3408], ["Sc", 0.8861, 0.251, 0.8623], ["O", 0.8617, 0.3517, 0.505], ["O", 0.6326, 0.8109, 0.0827], ["N", 0.2407, 0.9464, 0.844], ["Sc", 0.5411, 0.1569, 0.3842], ["O", 0.3594, 0.957, 0.1432], ["Sc", 0.6261, 0.6483, 0.6928], ["Hf", 0.8889, 0.4896, 0.6865], ["Hf", 0.4839, 0.6467, 0.4167], ["Sc", 0.4815, 0.386, 0.6043], ["Sc", 0.7241, 0.4589, 0.425], ["O", 0.732, 0.8458, 0.5774], ["O", 0.6381, 0.577, 0.2969], ["O", 0.9921, 0.3071, 0.7134], ["O", 0.7622, 0.371, 0.234], ["O", 0.0064, 0.0437, 0.762], ["Sc", 0.8851, 0.7267, 0.9254], ["Hf", 0.3865, 0.8282, 0.7598], ["O", 0.5661, 0.5367, 0.5329], ["Sc", 0.1663, 0.331, 0.0984], ["Sc", 0.1276, 0.888, 0.6879], ["Hf", 0.8411, 0.9534, 0.6961], ["O", 0.8483, 0.6595, 0.1068], ["Sc", 0.4028, 0.1311, 0.0964], ["N", 0.0833, 0.5099, 0.1028], ["Hf", 0.9427, 0.0977, 0.107], ["Sc", 0.9887, 0.8178, 0.1843], ["O", 0.3283, 0.4433, 0.0931], ["Sc", 0.4785, 0.7169, 0.0154], ["O", 0.6262, 0.304, 0.4947], ["N", 0.4249, 0.6743, 0.2022], ["Sc", 0.1351, 0.1252, 0.2925], ["O", 0.9682, 0.8173, 0.6169], ["O", 0.2077, 0.2058, 0.7123], ["O", 0.4491, 0.2565, 0.7425], ["O", 0.8093, 0.1327, 0.9818], ["Sc", 0.7583, 0.2173, 0.5843], ["Sc", 0.3444, 0.1014, 0.6067], ["O", 0.2729, 0.2281, 0.228], ["O", 0.6664, 0.0671, 0.473], ["N", 0.4649, 0.9939, 0.6976], ["O", 0.3023, 0.7057, 0.4116], ["O", 0.732, 0.1082, 0.7414], ["Sc", 0.0109, 0.3955, 0.4029], ["O", 0.1732, 0.4848, 0.3554], ["O", 0.0557, 0.5015, 0.5809], ["Sc", 0.1672, 0.1189, 0.8798], ["Sc", 0.7103, 0.9556, 0.0103], ["O", 0.8139, 0.3855, 0.9983], ["O", 0.5679, 0.3021, 0.9658], ["O", 0.3081, 0.2244, 0.9678], ["O", 0.3047, 0.722, 0.9482], ["N", 0.7877, 0.5879, 0.5781], ["O", 0.7951, 0.8672, 0.8467], ["O", 0.426, 0.0022, 0.4277], ["O", 0.9977, 0.5807, 0.8276], ["Sc", 0.555, 0.1287, 0.8172], ["O", 0.839, 0.8165, 0.324], ["Sc", 0.1428, 0.6, 0.9401], ["Hf", 0.6901, 0.2371, 0.1161], ["O", 0.5285, 0.4847, 0.7706], ["Sc", 0.1648, 0.3856, 0.6958], ["N", 0.7587, 0.0959, 0.2113], ["Sc", 0.2077, 0.6033, 0.5333], ["O", 0.4825, 0.7502, 0.5951], ["O", 0.7646, 0.3522, 0.7475], ["O", 0.0594, 0.7672, 0.9982], ["Sc", 0.2163, 0.8806, 0.0246], ["O", 0.9905, 0.0061, 0.2769], ["O", 0.1262, 0.0481, 0.0806], ["Sc", 0.2384, 0.6061, 0.2261], ["O", 0.3015, 0.4562, 0.5801], ["O", 0.7628, 0.6024, 0.8277], ["O", 0.559, 0.0621, 0.99], ["O", 0.2456, 0.4537, 0.8507], ["Sc", 0.8178, 0.0088, 0.3629], ["O", 0.5318, 0.7636, 0.8379], ["O", 0.1266, 0.2472, 0.456], ["Hf", 0.8994, 0.4933, 0.15], ["O", 0.0338, 0.2328, 0.9767], ["O", 0.5254, 0.2276, 0.2128], ["Sc", 0.8635, 0.7229, 0.4888], ["O", 0.5647, 0.8109, 0.3636], ["O", 0.0236, 0.2581, 0.2298], ["O", 0.1747, 0.791, 0.2197], ["Sc", 0.5632, 0.9185, 0.5353], ["O", 0.1816, 0.0017, 0.5566], ["O", 0.5357, 0.5394, 0.0008], ["Sc", 0.3653, 0.8541, 0.2944], ["O", 0.2346, 0.737, 0.6735]]}, "run_times": ["r²SCAN and HSE06 on the channel's crystal in our DFT code (4 atoms): 11 s on 16 vCPUs (Intel Xeon).", "melt, quench and vibrations of the glass with PET-MAD, 6 runs (101 atoms): 1,634 to 2,618 s each on 4 vCPUs (AMD EPYC).", "r²SCAN relaxation of the glass in our DFT code, 6 runs (101 atoms): 165 to 549 s each on 16 vCPUs (Intel Xeon).", "levels of the glass in our DFT code, once with HSE06 and twice with dielectric-dependent PBE0, 6 runs (101 atoms): 316 to 961 s each on 16 vCPUs (Intel Xeon).", "melt and quench of the insulator on the channel with PET-MAD, 10 runs (290 atoms): 712 to 1,581 s each on 16 vCPUs (AMD EPYC, Intel Xeon).", "r²SCAN relaxation of the stack in our DFT code, 10 runs (380 atoms): 387 to 1,246 s each on 16 vCPUs (Intel Xeon)."]}